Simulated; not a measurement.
{"property": "capture of carriers at a defect's level", "host": "Hf₀.₅Zr₀.₅O₂ in hafnia's polar orthorhombic form, with Hf and Zr in alternate (001) planes", "formula": "HfZrO4", "space_group": "Pc", "defect": "Al on a site of Zr next to an interstitial H", "symbol": "Al_Zr–H_i", "level": "(0/-1)", "series": ["Capture at the levels of Al_Zr–H_i in Hf₀.₅Zr₀.₅O₂ in hafnia's polar orthorhombic form, with Hf and Zr in alternate (001) planes", "Capture at the (0/-1) level of Al_Zr in Hf₀.₅Zr₀.₅O₂ in hafnia's polar orthorhombic form, with Hf and Zr in alternate (001) planes, alone and with a neighbouring defect", "Capture at the (0/-1) level of H_i in Hf₀.₅Zr₀.₅O₂ in hafnia's polar orthorhombic form, with Hf and Zr in alternate (001) planes, alone and with a neighbouring defect"], "method": "Every value is calculated by DFT, and not measured, in our plane-wave PAW DFT code. Each is under its method's name: the screened hybrid HSE06; DD-r²SCAN, which is r²SCAN with a share of 1/ε∞ = 0.205 of unscreened exact exchange; the middle-range hybrid HISS; or plain r²SCAN, whose gap is too narrow. The cell has 144 sites, on r²SCAN's lattice, with one mean-value k-point and smooth cutoffs centred on 510 eV (HSE06 and HISS) and 540 eV (DD-r²SCAN and r²SCAN). Each charge's start came from a search of many sites, shapes and spins in r²SCAN and HSE06, on an earlier build. HSE06 relaxed those starts. To find two states that a downhill path joins, one charge's structure is then given the other charge and relaxed. Each method relaxed both states at those spins, and followed each along the line through the minima, with closed shells kept unpolarised. Lower electronic states were searched for at both minima's structures, and not at the other points. The points take a looser SCF tolerance than the default, which moved a test's energy by under 0.2 meV. Where the carrier leaves its orbital on the defect, the difference of the two curves is extended as a straight line. Levels have Kumagai and Oba's correction (Phys. Rev. B 89, 195205), and count from that method's own band edges. The ions beyond the cell are added, as a second vibration that a point charge displaces, to the relaxation energies, Huang–Rhys factors, light, barriers and cross-sections. Cross-sections follow Alkauskas, Yan and Van de Walle (Phys. Rev. B 90, 075202), on each method's anharmonic curves. All take HSE06's electron–phonon coupling with the bands within 26 meV of the edge, uncorrected for the cell's charge, and a point charge's Sommerfeld factor at HSE06's harmonic mean mass. That analysis is by our own code. There is no spin–orbit coupling, dispersion term, vibrational entropy or narrowing of the gap by vibrations.", "lab_check": {"result": "This kind missed most of the marks that were set before it was compared with measurements. Only its levels passed. The figures are HSE06's, mostly for Si, Ge and GaN, and no gate oxide or silicon nitride was checked.", "levels": "Passed in HSE06 and DD-r²SCAN, and missed in the other two. 55 of 57 were found, and missed by 0.13 eV on average (10% of the gap), and by up to 0.67. DD-r²SCAN's missed by 0.13, HISS's by 0.18 and r²SCAN's by 0.28. Differences within a host missed by 0.14 eV, which is 90% of their mean size, though those over 0.2 eV had the right sign in 93% of pairs. The only three in oxides (Ga₂O₃ and ZnO) were all about 0.4 eV too shallow (34 to 71% of their depth). HSE06's gaps of GaN and AlN are 8% too narrow, and the other hybrids' 5 to 16% too wide. Oxides' gaps may be further off.", "relaxation_energies": "Missed. 20 were too large by 0.17 eV on average (53% of the measured mean), as an offset and not a factor, and the other hybrids' were larger still. In GaN about 0.07 eV of that comes from how the measured ones are defined. Changes within a host were good to 28%, and those over 0.1 eV had the right sign in 96% of pairs. Ten phonon energies were 37% too low, largely as they leave out the ions beyond the cell.", "light": "Missed. All 16 energies were too low, by 0.45 eV on average (17%; DD-r²SCAN's missed by 12% and HISS's by 11%) and by up to 1.3 in ZnO, though changes over 0.2 eV within a host all had the right sign. Ten widths in GaN were within 11% on average, but their order was unreliable.", "cross_sections": "Missed badly. 30 of 44 got a value. The 16 that release under three times their relaxation energy were off by a median factor of 10, and by up to 10⁵. The other 14 were off by a median factor of about 6,000, and by up to 10¹⁰ or more, nearly all too low, as were all 7 at attractive centres.", "barriers": "Missed. The cross-sections' own had a value for only 11, which missed by 0.02 eV on average, or as much as their size. Of the 16 classical barriers on the curves, 8 were under 0.1 eV, and the rest were 0.12 to 2.3 eV. So a high barrier or a small cross-section here doesn't show that the real capture is slow."}, "known_error": "A random sample, of 69 levels of 25 defects, was repeated in HSE06 in a cell about twice as large, at one k-point. In gaps over 2 eV the levels moved by 0.3% of the gap on average, the relaxation energies by 1.5% of their mean and the barriers by 5% of theirs. In narrower gaps those were 1.3%, 7% and 27%, the last mostly in a few cases. Cross-sections typically moved under twofold, but at worst by over 10⁵ (in Ge). By the later, fuller set of those repeats, about one in nine distances between the minima, and one in seven Huang–Rhys factors, moved by 10% or more. Searching 26 crossings in all coordinates changed their barriers by about 20% of their mean, and lowered 5 by over 0.1 eV. In a small cell, VASP's HSE06 repeated 172 sums of the two relaxation energies to 0.3% of their mean in the wider gaps, and to 0.5% in the narrower. In one more it ended in another electronic state, and was 55% higher. A barrier that rests on an extended curve is rough. Searching 61 defects again, with three times the random moves, found a lower state at 7 of their 183 stable charges (4%).", "definitions": "Q is the mass-weighted distance along the straight line from the higher charge's minimum (x = 0) to the lower's (x = 1). A charge's relaxation energy is its energy at the other's structure above its own minimum. Its phonon energy is from the cell's curvature along Q about that minimum, and its Huang–Rhys factor counts the phonons in its relaxation. A barrier on the curves is the least classical energy at which the two states meet, with the carrier at its band's edge. Tunnelling or a crossing off the line can make a real activation energy far lower, and a repulsive centre's field adds to it. Marcus's is (released − λ)²/4λ, for the mean relaxation energy λ, where the two are within twofold. A capture is inverted if it releases more than the final charge's relaxation energy. Light's energies are vertical ones, between the level and that band's edge. They're given where they lie in the gap and both charges keep the carrier on the defect, and don't show that it glows. A width is at half height, for a Gaussian. It takes one vibration along the line for all those in the cell, and so is narrower than they would give wherever soft and stiff ones both take part. A cross-section is for direct capture by many phonons alone, into one final structure, and is the coefficient over √(3kT/m), with the density-of-states mass. It leaves out capture through excited or hydrogen-like states, other vibrations, Auger capture and light, so a real one can be far larger. The carrier is taken to be in its band, though many oxides trap holes by themselves. A host's atom between the sites, with an empty site beside it, has sometimes just swung aside by about 1 Å, with its bonds whole. A small v is a vacancy.", "notes_with_values_in_HSE06_unless_they_name_another_method": ["In this host HSE06 traps a hole with no defect, about 0.35 eV from its band's edge. So a defect binds one only by as much as its level is deeper than that.", "Some of these results are doubtful; see the notes after them."], "band_gap_eV": {"HSE06": 5.62, "DD-r²SCAN": 6.33, "HISS": 6.49, "r²SCAN": 4.47}, "level_above_valence_band_eV": {"HSE06": 5.38, "DD-r²SCAN": 5.77, "HISS": 6.06, "r²SCAN": 4.53}, "distance_between_the_minima_u½Å": {"HSE06": 2.29, "DD-r²SCAN": 2.29, "HISS": 2.01, "r²SCAN": 2.16}, "longest_move_of_an_atom_Å": {"HSE06": 0.19, "DD-r²SCAN": 0.21, "HISS": 0.17, "r²SCAN": 0.19}, "part_of_each_relaxation_energy_from_ions_beyond_the_cell_eV": 0.29, "states": [{"charge": 0, "net_spin_μB": 0, "structure_in_HSE06": "One Al lies 0.44 Å from a 7-fold site of Zr, with 6 O at 1.88 to 2.02 Å and 1 H at 2.19 Å. One H lies between the sites, with 1 O at 0.97 Å. Those two atoms are 2.19 Å apart.", "relaxation_energy_eV": {"HSE06": 1.09, "DD-r²SCAN": 1.13, "HISS": 1.11, "r²SCAN": 0.97}, "phonon_energy_meV": {"HSE06": 36, "DD-r²SCAN": 37, "HISS": 42, "r²SCAN": 35}, "Huang_Rhys_factor": {"HSE06": 26.0, "DD-r²SCAN": 26.0, "HISS": 23.0, "r²SCAN": 23.0}}, {"charge": -1, "net_spin_μB": 1, "structure_in_HSE06": "One Al lies 0.44 Å from a 7-fold site of Zr, with 6 O at 1.88 to 2.03 Å and 1 H at 2.17 Å. One H lies between the sites, with 1 O at 0.98 Å. Those two atoms are 2.17 Å apart.", "relaxation_is_a_rough_one_from_an_extended_curve_in": "HSE06, DD-r²SCAN, HISS and r²SCAN", "relaxation_energy_eV": {"HSE06": 0.93, "DD-r²SCAN": 1.0, "HISS": 0.98, "r²SCAN": 0.84}, "phonon_energy_meV": {"HSE06": 33, "DD-r²SCAN": 35, "HISS": 40, "r²SCAN": 30}, "Huang_Rhys_factor": {"HSE06": 23.0, "DD-r²SCAN": 24.0, "HISS": 21.0, "r²SCAN": 22.0}}], "electron_capture": {"reaction": "Al_Zr–H_i(0) + e⁻ → Al_Zr–H_i(-1)", "centre": "neutral", "energy_released_eV": {"HSE06": 0.24, "DD-r²SCAN": 0.56, "HISS": 0.44, "r²SCAN": -0.06}, "barrier_rests_on_an_extended_curve_in": "HSE06, DD-r²SCAN and r²SCAN", "barrier_on_the_curves_eV": {"DD-r²SCAN": 0.05, "HISS": 0.09}, "Marcus's_barrier_eV": {"HSE06": 0.15, "DD-r²SCAN": 0.06, "HISS": 0.09, "r²SCAN": 0.26}, "absorbed_light_that_frees_the_carrier_eV": {"HSE06": 1.33, "DD-r²SCAN": 1.69, "HISS": 1.55, "r²SCAN": 0.91}, "direct_multiphonon_cross_section_at_300_K_cm²": {"HSE06": 2.2e-16, "DD-r²SCAN": 5.8e-15, "HISS": 1.3e-15, "r²SCAN": 1.6e-18}, "its_range_among_the_hybrids_in_decades": 1.4, "in_HSE06": {"coupling_eV_per_u½Å": 0.051, "coupling_taken_at": "Al_Zr–H_i(-1)", "Sommerfeld_factor_at_300_K": 1.0, "coefficient_at_300_K_cm³_per_s": 1.9e-09, "cross_section_cm²": {"150 K": 4.3e-17, "450 K": 5.3e-16}, "its_activation_energy_near_300_K_eV": 0.06}}, "hole_capture": {"reaction": "Al_Zr–H_i(-1) + h⁺ → Al_Zr–H_i(0)", "centre": "attractive", "energy_released_eV": {"HSE06": 5.38, "DD-r²SCAN": 5.77, "HISS": 6.06, "r²SCAN": 4.53}, "barrier_on_the_curves_eV": {"HSE06": "over 2.5", "DD-r²SCAN": "over 2.5", "HISS": "over 2.5", "r²SCAN": "over 2.5"}, "Marcus's_barrier_eV": {"HSE06": "over 2.5", "DD-r²SCAN": "over 2.5", "HISS": "over 2.5", "r²SCAN": "over 2.5"}, "emitted_light_eV": {"HSE06": 4.29, "DD-r²SCAN": 4.64, "HISS": 4.94, "r²SCAN": 3.56}, "its_width_at_0_K_eV": {"HSE06": 0.55, "DD-r²SCAN": 0.56, "HISS": 0.57, "r²SCAN": 0.54}, "doubts_on_the_cross_section": "In HSE06 the capture releases over three times its relaxation energy, where one vibration gives far too little, and other routes usually take over. An attractive centre often captures much faster through its hydrogen-like states.", "direct_multiphonon_cross_section_at_300_K_cm²": {"HSE06": "under 1e-24", "DD-r²SCAN": "under 1e-24", "HISS": "under 1e-24", "r²SCAN": "under 1e-24"}, "in_HSE06": {"coupling_eV_per_u½Å": 0.016, "coupling_taken_at": "Al_Zr–H_i(-1)", "Sommerfeld_factor_at_300_K": 9.0}}, "agreement_between_methods": {"the_level_lies": {"in the gap's upper half": "HSE06, DD-r²SCAN and HISS", "outside the gap": "r²SCAN"}, "the_lower_barrier_on_the_curves_is": {"the electron's": "HSE06, DD-r²SCAN, HISS and r²SCAN"}, "the_electron's_capture_is": {"not inverted": "HSE06, DD-r²SCAN, HISS and r²SCAN"}, "the_hole's_capture_is": {"inverted": "HSE06, DD-r²SCAN, HISS and r²SCAN"}, "range_of_λ_among_the_hybrids_as_percent_of_its_mean": 5}, "atoms_in_HSE06": {"orbital_that_takes_the_carrier": "By Löwdin's projections at x = 0.5 and one k-point, which can make like atoms differ, it has 51% on Zr1 (mostly d), 10% on Hf2 (mostly d) and 7% on Zr3 (mostly d), and 11% on the half of the atoms that is furthest from the defect.", "bonds_and_near_distances_that_change_most_Å_from_0_to_-1": ["Zr1–O12 2.294 → 2.477", "O11–Hf3 2.274 → 2.129", "Zr1–O13 2.057 → 2.163", "Zr1–O8 2.015 → 2.105", "Zr3–O10 2.357 → 2.275", "Zr2–O8 2.215 → 2.154"], "columns": "atom | place at x = 0, in Å from the defect's middle | move to x = 1, in Å | moments at x = 0 and 1, in μB | Bader charges likewise", "nearest_atoms": ["Al1 | -0.87 0.30 0.59 | 0.00 0.00 0.00 | 0.00 0.01 | 2.59 2.58", "H1 | 0.87 -0.30 -0.59 | -0.07 0.13 -0.11 | 0.00 0.01 | 0.60 0.59", "O1 | 0.26 -1.01 -0.34 | 0.01 0.08 -0.05 | 0.00 0.02 | -1.42 -1.43", "O2 | 1.25 1.42 -1.11 | 0.01 0.02 -0.01 | 0.00 0.00 | -1.35 -1.35", "O3 | -1.13 -0.71 2.15 | 0.00 0.00 0.00 | 0.00 0.01 | -1.48 -1.49", "O4 | -1.85 1.60 1.61 | 0.01 0.01 -0.01 | 0.00 0.00 | -1.46 -1.46", "O5 | -2.32 -0.66 -0.29 | -0.01 0.01 0.01 | 0.00 0.00 | -1.44 -1.45", "O6 | -1.46 1.57 -0.86 | 0.00 0.01 0.00 | 0.00 0.00 | -1.47 -1.47", "O7 | 0.69 1.25 1.45 | 0.01 0.00 0.00 | 0.00 0.00 | -1.46 -1.46", "O8 | 2.93 -0.69 -0.46 | 0.03 0.03 -0.01 | 0.00 0.02 | -1.37 -1.39", "Hf1 | 2.51 0.35 -2.31 | 0.02 -0.02 0.02 | 0.00 0.01 | 2.76 2.75", "Zr1 | 2.17 -2.35 0.39 | -0.14 0.04 0.05 | 0.00 0.49 | 2.73 2.39", "O9 | 1.53 -1.34 -2.93 | 0.00 0.00 -0.01 | 0.00 0.00 | -1.38 -1.39", "O10 | 1.08 -3.57 -0.93 | -0.05 -0.05 -0.02 | 0.00 0.02 | -1.39 -1.42", "Hf2 | -0.22 -2.37 2.88 | 0.02 -0.02 -0.03 | 0.00 0.12 | 2.78 2.71", "Zr2 | 4.75 0.30 0.31 | -0.02 -0.02 -0.01 | 0.00 0.01 | 2.74 2.73", "O11 | 0.83 -3.73 1.60 | 0.06 -0.16 0.09 | 0.00 0.05 | -1.39 -1.42", "O12 | 3.72 -3.38 -0.94 | 0.00 -0.04 -0.04 | 0.00 0.01 | -1.39 -1.38", "O13 | 3.48 -3.39 1.60 | 0.03 0.01 0.01 | 0.00 0.01 | -1.38 -1.39", "Zr3 | -0.53 -4.73 0.35 | 0.02 0.05 0.00 | 0.00 0.07 | 2.74 2.71", "Hf3 | 2.42 -4.74 2.87 | 0.02 0.00 0.00 | 0.00 0.02 | 2.78 2.77"]}, "curves_in_HSE06": {"columns": "x | Q in u½Å | the cell's energy in eV above its own minimum, of Al_Zr–H_i(0) | of Al_Zr–H_i(-1). Brackets mark a point that the curve leaves out, as one charge's electrons are changing their state there or before it, and a dash one that wasn't obtained.", "points": ["-1.75 | -4.01 | 2.611 | (2.790)", "-1.30 | -2.97 | 1.407 | (1.617)", "-0.86 | -1.96 | 0.604 | (0.842)", "-0.42 | -0.96 | 0.142 | (0.403)", "0.00 | 0.00 | 0.000 | (0.275)", "0.25 | 0.57 | 0.050 | (0.286)", "0.50 | 1.15 | 0.201 | 0.157", "0.75 | 1.72 | 0.452 | 0.042", "1.00 | 2.29 | 0.802 | 0.000", "1.46 | 3.35 | 1.710 | 0.159", "1.89 | 4.33 | 2.855 | 0.613", "2.33 | 5.33 | 4.332 | 1.409", "2.78 | 6.37 | 6.187 | 2.607"]}, "host_crystal": {"primitive_cell_Å": ["0.0000 5.0511 0.0000", "-0.0077 0.0000 5.0781", "5.2654 0.0000 -0.0080"], "supercell_matrix": [[-2, 1, -1], [1, -2, -1], [-1, -2, 1]], "nearest_image_Å": 12.5, "means_over_directions_in_r²SCAN": {"optical_permittivity": 4.88, "static_permittivity": 23.6, "mean_longitudinal_optical_phonon_meV": 83}, "masses_of_one_band_and_valley_in_HSE06": {"electron": {"density_of_states": 1.8, "harmonic_mean": 1.8}, "hole": {"density_of_states": 2.5, "harmonic_mean": 1.7}}}, "notes_on_the_results": {"notes_with_values_in_HSE06_unless_they_name_another_method": ["Al_Zr–H_i(-1) is never the lowest charge (a negative U), by at least 0.96 eV: 0 and -2 are equal at 4.42 eV from the valence band's edge.", "In r²SCAN the level lies outside the gap, so one of the two charges would give up its carrier to a band."]}, "run_times": ["HSE06 relaxation and search for lower electronic states in our DFT code, 3 runs (145 atoms): 27 to 41 s each on one H100.", "HSE06 in our DFT code: both charges' relaxations, the points of both curves, and the searches for lower electronic states (145 atoms): 223 s on one H100.", "HSE06 relaxation of the perfect supercell, and band edges in the primitive cell, in our DFT code (144 atoms): 24 s on one H200.", "HSE06 electron–phonon couplings with the band edges in our DFT code (145 atoms): 111 s on one H100.", "DD-r²SCAN in our DFT code: both charges' relaxations, the points of both curves, and the searches for lower electronic states (145 atoms): 321 s on one H100.", "DD-r²SCAN relaxation of the perfect supercell, and band edges in the primitive cell, in our DFT code (144 atoms): 24 s on one H200.", "HISS in our DFT code: both charges' relaxations, the points of both curves, and the searches for lower electronic states (145 atoms): 423 s on one H100.", "HISS relaxation of the perfect supercell, and band edges in the primitive cell, in our DFT code (144 atoms): 34 s on one H200.", "r²SCAN in our DFT code: both charges' relaxations, the points of both curves, and the searches for lower electronic states (145 atoms): 1,110 s on 32 vCPUs (AMD EPYC 9755).", "r²SCAN relaxation of the perfect supercell, and band edges in the primitive cell, in our DFT code (144 atoms): 17 s on 32 vCPUs (AMD EPYC)."]}